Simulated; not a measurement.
{"formula": "Sc4CoRhCu2", "space_group": "R-3m", "property": "magnetic ordering temperature, exchange couplings and magnons", "method": {"name": "r²SCAN linear response, with a classical Monte Carlo", "program": "The DFT code and UppASD 6.0.2"}, "notes": ["The spins are turned slightly, with all the electrons free to relax, and the energy is mapped on E = −Σ J e·e over pairs of unit vectors, so a positive J favours parallel spins.", "The model leaves out anisotropy, which can hold a collinear order against a small gain.", "The Curie–Weiss temperature is much rougher than an ordering temperature, and can have the wrong sign where couplings compete.", "A coupling's neighbours are the number of such pairs that an atom of its first site has, on average.", "An element's sites are numbered as they come in the structure.", "The remaining notes are on the crystal's structure and ground state.", "r²SCAN puts the magnetic metals Cr, Fe and Co too low in energy beside many of their compounds, so one that has been made can seem unstable, most of all where that element is among its competing phases.", "r²SCAN can give a metal moments that are too large, or that the real one lacks, and can choose the wrong order."], "caution": "Some of these results are doubtful; see the notes after them.", "values": {"curie_temperature_K": null, "mean_field_temperature_K": null, "curie_weiss_temperature_K": 144, "model_keeps_the_order": false, "magnon_bandwidth_meV": null, "mean_spins_by_hirshfeld_partitioning_μB": {"Co": 1.26}, "chief_couplings": [{"pair": "Co–Co", "distance_Å": 4.54, "neighbours": 6, "J_meV": 7.75}, {"pair": "Co–Co", "distance_Å": 7.87, "neighbours": 6, "J_meV": -0.33}, {"pair": "Co–Co", "distance_Å": 7.87, "neighbours": 6, "J_meV": 0.12}, {"pair": "Co–Co", "distance_Å": 9.08, "neighbours": 6, "J_meV": -0.55}, {"pair": "Co–Co", "distance_Å": 9.08, "neighbours": 6, "J_meV": -0.4}, {"pair": "Co–Co", "distance_Å": 10.15, "neighbours": 12, "J_meV": 0.9}, {"pair": "Co–Co", "distance_Å": 12.01, "neighbours": 12, "J_meV": -0.23}, {"pair": "Co–Co", "distance_Å": 12.01, "neighbours": 12, "J_meV": -0.09}, {"pair": "Co–Co", "distance_Å": 12.84, "neighbours": 6, "J_meV": -2.97}]}, "structure": {"cell": {"a": 4.539, "c": 22.257}, "sites": [["Sc", "6c", 0, 0, 0.1238], ["Sc", "6c", 0, 0, 0.3739], ["Co", "3a", 0, 0, 0], ["Rh", "3b", 0, 0, 0.5], ["Cu", "6c", 0, 0, 0.2512]], "relaxed_in": "r²SCAN", "starting_structure": "a calculated one from the Alexandria database"}, "ground_state": {"method": "r²SCAN", "program": "dft", "energy_above_hull_meV_per_atom": 22, "magnetic_order": "ferromagnetic", "kind_of_order_is_decided_in_this_method": false}, "notes_on_the_results": {"notes": ["In this calculation it is a metal. The moments on Sc1 (0.12 μB) and Sc2 (0.25 μB) count as induced, and not as spins. Induced moments are by Hirshfeld's partitioning. The spins of Co are given the atoms' own moments, by Hirshfeld's partitioning, since the DFT code's figure for the moment that turns with each is much smaller, or of the other sign. The magnons depend on that choice, and are rough.", "All of one atom's couplings add up to: Co +37.1 meV. The model fades them out between 12 and 24 Å, and each sum is of the faded ones, though the chief couplings are given whole.", "Cooled in UppASD, the model ends in another collinear order, 5.0 meV per spin below this order. That gain is 21.3% of the cooled state's energy. In that state the Co–Co pairs at 10.15 Å that are parallel in this order have a mean cosine of −1.00, and the Co–Co pairs at 12.84 Å that are parallel in this order have a mean cosine of −1.00.", "In a classical Monte Carlo (UppASD) the cooled state orders at 127 K, against 182 K in mean field. Since that state isn't the collinear order that was calculated, neither of its temperatures is given as a value. Couplings from small turns may not hold so far from the calculated order, so they suggest only that turning some spins would lower it.", "The response is on a k-mesh of 864 points, with a smearing of 0.1 eV.", "A metal's distant couplings converge slowly. In our test on 142 metals of up to 16 atoms, by the force theorem, a k-mesh 1.5 times as fine, with the couplings faded out by 36 Å, changed the mean-field temperature by a median 1%. It changed those stiffnesses and magnon speeds that we would give as values by a median 3%, and one in ten by over 14%, and it reversed the order's stability against small turns in 9 of the metals.", "The remaining notes are on the crystal's structure and ground state.", "The magnetic order is undecided, since the lowest states are too close to rank with confidence."]}, "run_times": {"this_property": ["r²SCAN single point (8 atoms, 108 k-points, spin-polarised, light settings): 9 s on 4 vCPUs (AMD EPYC).", "r²SCAN single point with exchange couplings (8 atoms, 864 k-points, spin-polarised): 4.2 min on 8 vCPUs (Intel Xeon).", "UppASD, classical Heisenberg Monte Carlo temperature scan with the model's ground state (1 spin and 214 couplings per cell, supercells of some thousands of spins): 4.4 min on 2 vCPUs (AMD EPYC).", "Together these used 43 vCPU-minutes."]}}